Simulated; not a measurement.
{"formula": "Pb3ZrTi2O9", "space_group": "Cm", "property": "point defect", "of": {"defect": "Tl on Pb's site", "site": ["Pb", "2a", 0.3346, 0, 0.3257]}, "method": {"name": "r²SCAN supercell at one k-point, searched from several starting structures in PBEsol, relaxed in VASP, given its energies by single points in our DFT code, corrected for its size, and set against HSE06's band edges", "program": "VASP 6.6.1 for the supercells' structures, with our DFT code for their energies, our DFT code for the band edges and the permittivity, and pydefect 0.10.1 for the correction", "known_error": "Twenty-four acceptors' levels were 0.26 eV from measured ones on average, and mostly too deep; formation energies were 0.5 eV off for Schottky and Frenkel pairs, nearly all in halides, and a like calculation of neutral oxygen vacancies was 0.8 eV off. All those tests but the oxygen vacancies' had VASP's energies for the supercells, and not our DFT code's. The cells weren't relaxed again in our DFT code, which would usually change the energies only slightly."}, "notes": ["Spin–orbit coupling is left out, and could move a level in the 6p shell of Tl by half an eV or more, though hardly one in its 6s shell.", "Only the nearest neighbours are listed, so longer bonds may be left out. In such a compound of Pb and Ti, HSE06's gap may be too wide as well as too narrow, and the levels' depths err with it. The edges' error also passes into the formation energies of charged states, and of those with a shallow or localised carrier.", "The remaining notes are on the crystal's structure and ground state.", "The gap in r²SCAN is typically 20 to 30% too narrow, by our tests."], "caution": "Some of these results are doubtful; see the notes after them.", "values": {"host_band_gap_eV": 3.38, "stable_charges": [1, -1], "further_charges_may_be_stable": true, "transition_levels": [{"charges": "+1/-1", "above_valence_band_eV": 0.58, "below_conduction_band_eV": 2.8}], "formation_energy_with_fermi_level_at_valence_band_top_eV": {"+1": 0.49, "-1": 1.65}, "formation_energy_with_fermi_level_in_mid_gap_eV": -0.05, "growth_for_these_energies": {"favours_the_defect": "most", "chemical_potentials_from_elements_at_0_K_eV": {"Tl": -0.57, "Pb": -1.4}, "in_equilibrium_with": ["the phases into which the crystal would decompose, in its place", "O₂ gas at 1000 K and 1 bar", "solid PbO from the Materials Project", "solid PbTiO₃ from the Materials Project", "solid Tl₂TiO₃ from the Materials Project"]}}, "structure": {"cell": {"a": 10.277, "b": 5.603, "c": 7.035, "beta": 85.87}, "sites": [["Pb", "2a", 0, 0, 0], ["Pb", "2a", 0.3346, 0, 0.3257], ["Pb", "2a", 0.6577, 0, 0.6918], ["Zr", "2a", 0.976, 0, 0.4957], ["Ti", "2a", 0.3055, 0, 0.8242], ["Ti", "2a", 0.6511, 0, 0.1651], ["O", "2a", 0.1192, 0, 0.6615], ["O", "2a", 0.4409, 0, -0.0332], ["O", "2a", 0.7878, 0, 0.3039], ["O", "4b", 0.0345, 0.2623, 0.297], ["O", "4b", 0.1962, 0.2527, -0.0254], ["O", "4b", 0.358, 0.2449, 0.6414]], "relaxed_in": "r²SCAN", "starting_structure": "a calculated one from the Materials Project"}, "ground_state": {"method": "r²SCAN", "program": "our DFT code", "energy_above_hull_meV_per_atom": 20, "magnetic_order": "none"}, "notes_on_the_results": {"notes": ["Charges from +1 to −1 were calculated, in a supercell of 90 atoms whose images lie 10.3 Å apart. There, at one mean-value k-point, away from Γ, VASP relaxed eleven defect structures with PBEsol, and then, with r²SCAN, the best at each charge that the defect held. A relaxation stops, often at its first step in the second functional, once it is predicted to gain under 4 meV more in the first or 8 meV in the second, and that gain is counted. One that runs out of steps may have up to 50 meV left. The size correction (after Kumagai and Oba) uses a static permittivity of 22 to 172 by axis. Of three sites it is on the one that is lowest at a charge of −1, by 0.10 and 0.18 eV in PBEsol. Its other charges were started only there, and on another site its levels may differ.", "Aligned by the mean electrostatic potential, HSE06's valence-band top lies 0.40 eV below r²SCAN's, and its conduction-band bottom 0.51 eV above r²SCAN's, whose gap is 2.48 eV with the supercell's settings. These values leave out spin–orbit coupling, which narrows the ground state's gap by 0.03 eV. Unless it is said below, a deep level stays put while those edges move, so its depth changes by that edge's shift.", "The formation energies and levels are from single points in our DFT code with r²SCAN, at the same k-point, on the structures that VASP relaxed: the perfect cell's and the defect's at charges of +1, 0 and −1, and also as the trapped hole distorts it. The elements' energies are our DFT code's too, as the chemical potentials are. The structures, the spins, the orbitals that decide which states count and the relaxation that follows a capture are VASP's. So are r²SCAN's own gap and band edges above.", "The level (+1/−1) takes more than one electron at once, but there the charge 0 lies 0.06 eV higher with its hole self-trapped (and its self-interaction taken out), so near that a negative U isn't shown.", "At a charge of −1, it has 12 O at 2.79 to 3.19 Å, where Pb had 10 O at 2.44 to 3.26 Å. At a charge of +1, it has 7 O at 2.28 to 2.69 Å, where Pb had 7 O at 2.44 to 2.85 Å, and lies 0.3 Å off the site.", "These energies put the crystal 20 meV per atom above its competing phases of other formulas, which is within the functional's error, so it is taken as level with them, which narrows the chemical potentials' range or fixes them.", "The following capture's numbers are only for information, and aren't settled, since one of its two states is never stable. At a charge of 0 the defect can capture an electron from the conduction-band bottom, which frees 2.86 eV. The atoms then move, by 4.6 amu^½ Å in mass-weighted distance, and give 0.84 eV to phonons, so the emission peaks at 2.03 eV. Of that relaxation, 0.28 eV is the correction for the cell's size, mostly for the ions' polarisation beyond it. The motion and its forces are only those within the cell. By the forces that set off that motion, the phonons' mean energy is 45 meV, and so the Huang–Rhys factor is 19. That makes the band 0.46 eV wide at half its height in the cold, and 0.55 eV at 300 K. The two states' parabolas cross 1.2 eV up, which is the classical barrier to capture without light. Any error in HSE06's gap passes into these energies. This capture is at the level (0/−1), 0.52 eV above the valence-band top and 2.86 eV below the conduction-band bottom. That isn't among the levels above, since the state at a charge of 0 misses being stable by 0.06 eV where it comes nearest. In that state the hole traps itself. 46% of its orbital is on one Tl, with 6% on one O nearby. The Tl's 8 bonds to O, of 2.79 to 3.04 Å, change by between −0.32 and +0.10 Å. The Tl moves 0.32 Å relative to those neighbours.", "With the Fermi level at the valence-band top, the formation energy is 1.13 eV at a charge of 0. By these runs that charge is never stable.", "O₂ is taken as no richer than at 1000 K and 1 bar, and all else is at 0 K. With the Fermi level less than 1.74 eV below the conduction-band bottom its energy is below zero, so it would form until it had pushed the Fermi level back."]}, "run_times": {"this_property": ["Our DFT code, r²SCAN single point (15 atoms, 48 k-points): 14 s on 4 vCPUs (Intel Xeon).", "Our DFT code, HSE06 single point with band energies (15 atoms, 48 k-points, bands at 4 k-points): 63 s on 16 vCPUs (AMD EPYC).", "Our DFT code, r²SCAN single point with band energies (15 atoms, 90 k-points, bands at 4 k-points): 22 s on 4 vCPUs (Intel Xeon).", "Our DFT code, r²SCAN DFPT Γ-point phonons, permittivity and Born charges with their ground state (15 atoms, 48 k-points, further k-points of its own for the field's response): 40 s on 16 vCPUs (AMD EPYC).", "Our DFT code, r²SCAN DFPT Γ-point phonons with their ground state (15 atoms, 240 k-points): 98 s on 16 vCPUs (AMD EPYC).", "pydefect, finite-size charge corrections, 18 runs: 2 to 7 s each on 4 vCPUs (AMD EPYC), summing to 67 s.", "Our DFT code, r²SCAN single point, 5 runs (90 atoms, 1 k-point): from 29 s to 60 s (spin-polarised) on 4 vCPUs (Intel Xeon), summing to 3.3 min.", "Our DFT code, r²SCAN single point with band energies (15 atoms, 90 k-points, bands at 16 k-points): 23 s on 4 vCPUs (Intel Xeon).", "Its runs, timed or not, include those on the perfect crystal, and any on an element, but not those behind its hull of competing phases."]}}